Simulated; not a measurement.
{"formula": "Cu2CdGeSe2S2", "space_group": "Fmm2", "property": "point defect", "of": {"defect": "Cd vacancy"}, "method": {"name": "DD-RSH-CAM supercell at one k-point, with the atoms held where r²SCAN left them after a search in PBEsol, and corrected for its size", "program": "VASP 6.6.1, with our DFT code for the band gap and the permittivities, our DFT code for the step to the valence-band top, and pydefect 0.10.1 for the correction", "known_error": "This sort of defect wasn't checked systematically, but donors' levels deeper than 0.1 eV were 0.4 eV from measured ones on average, and anion vacancies' 0.2 eV. Any check of this hybrid's levels against measurement, here or in the notes, used r²SCAN's step from the supercell's highest filled level to the valence-band top. None was repeated with the hybrid's own step, which is used here. That step is calculated in our DFT code, and is taken to be the same in VASP."}, "notes": ["Those differ slightly, which adds to the error of any difference between the runs, and can by itself fail a check.", "Charges from +2 to −2 were calculated, in a supercell of 48 atoms whose images lie 10.4 Å apart. There, at one mean-value k-point, away from Γ, VASP relaxed 17 defect structures with PBEsol, and then, with r²SCAN, the best at each charge that the defect held. A relaxation stops, often at its first step in the second functional, once it is predicted to gain under 4 meV more in the first or 8 meV in the second, and that gain is counted. One that runs out of steps may have up to 50 meV left. The size correction (after Kumagai and Oba) uses a static permittivity of 11.3 to 11.8 by axis, from our DFT code's perturbation theory with r²SCAN. That functional gives this crystal a direct gap of only 0.48 eV, so the permittivity is a rough one, from a coarse k-mesh that avoids the points of high symmetry.", "At a charge of 0 or above, the vacancy's holes can bond the anions around it in many ways. So further starting structures brought those anions together, or moved one towards the empty site. The most promising new structures, if any, were also relaxed in r²SCAN, and count where it finds them clearly lower. A still lower one isn't ruled out.", "Only the nearest neighbours are listed, so longer bonds may be left out.", "The remaining notes are on the crystal's structure and ground state.", "r²SCAN puts Cu's and Ag's filled d levels too high, so such a compound's gap is typically 0.6 to 1.1 eV too narrow, and can close."], "caution": "Some of these results are doubtful; see the notes after them.", "structure": {"cell": {"a": 7.944, "b": 7.976, "c": 10.792}, "sites": [["Cu", "8b", 0.25, 0.25, 0], ["Cd", "4a", 0, 0, 0.228], ["Ge", "4a", 0, 0, 0.7329], ["Se", "8c", 0, 0.2324, 0.8714], ["S", "8d", 0.2248, 0, 0.6024]], "relaxed_in": "r²SCAN", "starting_structure": "a calculated one from the Open Quantum Materials Database"}, "values": {"host_band_gap_eV": 1.6, "stable_charges": [0, -1, -2], "transition_levels": [{"charges": "0/-1", "above_valence_band_eV": null, "below_conduction_band_eV": null}, {"charges": "-1/-2", "above_valence_band_eV": null, "below_conduction_band_eV": null}]}, "ground_state": {"method": "r²SCAN", "program": "our DFT code", "energy_above_hull_meV_per_atom": 16, "magnetic_order": "none"}, "notes_on_the_results": {"notes": ["VASP then ran DD-RSH-CAM on three of the defect's structures and on the perfect cell, with the atoms held. Those are the states that were stable in r²SCAN or might become so, and the hybrid hasn't tested any other charge. The valence-band top is the perfect cell's highest level, moved by DD-RSH-CAM's own step from its k-point to the true top, and the gap of 1.6 eV is DD-RSH-CAM's by our DFT code. The step from the perfect cell's highest filled level to the valence-band top is 0.20 eV, by two DD-RSH-CAM runs in our DFT code on r²SCAN's structures: the perfect supercell at its one k-point, and the crystal's own cell on a k-mesh. Having only one k-point shifts that level, usually downwards through the exact exchange, and counting the step from it cancels that error. DD-RSH-CAM's share of exact exchange falls from 100% at short range to 10% at long range, which is the inverse of the crystal's electronic permittivity, and is half way between at 0.4 Å. In our tests DD-RSH-CAM gives Cu₂O its measured gap, but makes those of CuCl, CuBr and CuI 0.5 to 0.8 eV too wide.", "A carrier is widely spread in the hybrid. In so small a cell its exchange with itself and the size correction then make its level too deep, so that isn't settled. In our tests such acceptors came out 0.15 to 0.35 eV deeper than measured.", "As the Fermi level rises through the gap, the defect's charge goes from 0 to −1, then −2. (0/−1) isn't settled, and came out 0.05 eV above the valence-band top and 1.55 eV below the conduction-band bottom. (−1/−2) isn't settled, and came out 0.54 eV above the valence-band top and 1.06 eV below the conduction-band bottom. No positive state was found to be stable in the gap.", "Counting from the valence-band top, the study from r²SCAN's energies, in HSE06's gap of 1.2 eV, has (0/−1) shallow, about 0.052 eV from the valence-band top by a hydrogen-like model; (−1/−2) shallow, about 0.21 eV from the valence-band top by a hydrogen-like model.", "At a charge of −2, its 2 nearest S (at first 2.57 Å away) move about 0.1 Å inwards, and its 2 nearest Se (at first 2.64 Å away) move about 0.25 Å inwards. At a charge of −1, with one unpaired electron and 50% of the atoms' spin on one S, three Se and four Cu, its 2 nearest S (at first 2.57 Å away) move about 0.1 Å inwards, and its 2 nearest Se (at first 2.64 Å away) move about 0.25 Å inwards. At a charge of 0, one Se atom nearby moves 1.0 Å towards the site, and then has 1 S at 2.32 Å, 1 Cu at 2.45 Å and 1 Ge at 2.50 Å.", "At a charge of −1 a carrier has a wide orbital, which in so small a cell gains up to 0.19 eV too much by exchange with itself, so it may be bound that much less."]}, "run_times": {"this_property": ["Our DFT code, r²SCAN DFPT permittivity and Born charges with their ground state (8 atoms, 245 k-points, further k-points of its own for the field's response): 65 s on 16 vCPUs (AMD EPYC).", "Our DFT code, RPA@r²SCAN dielectric matrix at one q-point with its ground state (8 atoms, 4 k-points, 713 empty bands, 150 eV screening cutoff): 19 s on 16 vCPUs (Intel Xeon).", "Our DFT code, DD-RSH-CAM single point (8 atoms, 5×5×5 k-mesh): 2.4 min on 16 vCPUs (Intel Xeon).", "Our DFT code, DD-RSH-CAM's screened stand-in single point with band energies (8 atoms, 5×5×5 k-mesh, bands at 2 k-points): 2.1 min on 16 vCPUs (Intel Xeon).", "Our DFT code, r²SCAN single point (8 atoms, 4×4×4 k-mesh): 10 s on 4 vCPUs (Intel Xeon).", "Our DFT code, HSE06 single point with band energies (8 atoms, 5×5×5 k-mesh, bands at 2 k-points): 1.7 min on 16 vCPUs (Intel Xeon).", "Our DFT code, r²SCAN single point with band energies (8 atoms, 5×5×5 k-mesh, bands at 4 k-points): 13 s on 4 vCPUs (Intel Xeon).", "Our DFT code, r²SCAN DFPT permittivity and Born charges with their ground state (8 atoms, 4×4×4 k-mesh): 14 min on 4 vCPUs (Intel Xeon).", "Our DFT code, r²SCAN DFPT Γ-point phonons with their ground state (8 atoms, 4×4×4 k-mesh): 67 s on 16 vCPUs (Intel Xeon).", "pydefect, finite-size charge corrections, 14 runs: 2 s each on 4 vCPUs, summing to 28 s.", "Our DFT code, DD-RSH-CAM single point of the perfect supercell for the step to the valence-band top (48 atoms, 1 k-point): 38 s on 16 vCPUs (Intel Xeon).", "Our DFT code, DD-RSH-CAM single point with band edges for the step to the valence-band top (8 atoms, 125 k-points): 37 s on 16 vCPUs (Intel Xeon).", "Its runs, timed or not, include those on the perfect crystal, and the semilocal search for the defect's structures."]}}